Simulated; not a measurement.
{"fragment": "P", "formula": "P", "face": "NbSi₂(10-12)", "about": "Part of a survey of atoms and small clusters of C, B, Si and P, some with N or O, which a precursor or co-reactant might leave in the thermal atomic layer deposition of NbSi2 on itself. The slab was cut from the crystal at rev-vdW-DF2's lattice (a = 4.810, c = 6.607 Å), and is 7.6 Å thick, with its lowest 52% of atoms held and Si outermost. In rev-vdW-DF2 it had the lowest surface energy, by only 1 to 3%, of 24 endings of 6 low-index faces that aren't polar, each in its smallest cell, at chemical potentials midway between those of the film's equilibria with its two neighbouring solids. In rev-vdW-DF2's tests of this slab with Cl, CO and an adatom, a finer k-mesh than the energies' moved an energy of adsorption by up to 0.006 eV (0.5%), a wider cell (where the site was the same) by 0.01 eV (1.0%), and more held layers by 0.03 eV (2.5%), where the percentages are of those energies' mean size.", "method": "Plane-wave PAW DFT. rev-vdW-DF2 made the structures and vibrations, from starts that learned potentials proposed, and r²SCAN+rVV10, optB88-vdW and RPBE are single points on those structures. optB88-vdW is close kin to rev-vdW-DF2, so their agreement shows little, and RPBE has no dispersion, so it binds large fragments too weakly. A star marks what is adsorbed. Each fragment is alone in its cell on a clean face, where a film that grows is crowded and rough. Energies are electronic, with no zero-point energy unless they say so. The slab is Nb27Si60, with its lowest 45 atoms held, in a cell of 1.53 nm² by 22.5 Å, with a dipole correction. Its k-mesh is 2×2 shifted for structures and 3×3 shifted for energies, which are extrapolated from a Gaussian smearing of 0.2 eV. Each energy had a search for lower electronic states. rev-vdW-DF2's also tested for a magnet, and the other methods have spin only where it found one. Free molecules and solids were relaxed in rev-vdW-DF2 too, in cells and meshes of their own, and each method has one cutoff for them and the slab. Atoms count as bonded within 1.22 times the sum of their covalent radii plus 0.1 Å, and hollows of different stacking aren't told apart. Wavenumbers are with the slab held still, so by the reduced mass the stretch of a bond to one of its atoms is too low, by up to about half where that atom is much the lighter.", "search": "The learned potential PET-MAD relaxed 32 starts, which were made by docking it at random sites. Another learned potential relaxed 48 more starts. DFT relaxed 5 of the proposed structures.", "known_errors": ["Against 9 binding energies of H, O and small molecules on Ru, Rh and Ir, derived from measurements, the mean absolute error was 0.33 eV (29% of the mean size) in rev-vdW-DF2, 0.49 (43%) in r²SCAN+rVV10, 0.33 (29%) in optB88-vdW and 0.29 (25%) in RPBE. In rev-vdW-DF2, all of them were too strong. RPBE's error is mostly that of NH₃ and two alkanes, which it binds too weakly or not at all. In rev-vdW-DF2, 7 differences between them of over 0.2 eV (0.61 on average) were 25% off, and 100% had the right sign. So rev-vdW-DF2 missed our pass mark (0.2 eV and 25%, with differences under 50% off and 85% right in sign). Trends between faces are barely tested. No measured case had a halogen, a precursor or a large ligand, or was on Mo or a compound.", "No measured case had B, Si, P, a bare cluster or a C–C scission, and the error in an energy of formation grows with each atom.", "A random 75 early fragments were searched again, about three times as hard and from another seed. In rev-vdW-DF2 that found a state over 0.1 eV lower (3% of a mean formation energy) in 6 of them, by at most 0.8 eV. The larger ones among them had had about 50 to 65 starts on PET-MAD, where later ones have 112."], "formation_energy_eV": {"reaction": "PH3(g) → P* + 1.5 H2(g)", "rev-vdW-DF2": -1.44, "r²SCAN+rVV10": -1.45, "optB88-vdW": -1.4, "RPBE": -1.12, "range": "0.33 eV, 24% of their mean size (0.05 eV without RPBE)", "signs": "agree"}, "in_rev-vdW-DF2": {"bonded": "P to 1 Nb and 3 Si", "bonds_to_the_slab_Å": {"P1–Si(s)": [2.24, 2.37, 2.53], "P1–Nb(s)": [2.67]}, "bader_charge_e": -1.01, "work_function_eV": {"clean": 4.98, "with_it": 4.98}, "d_band_centre_of_the_bonded_atoms_when_clean_eV": 0.59, "largest_move_of_a_slab_atom_Å": 0.6, "wavenumbers_cm-1": "198 247 320", "poses_and_their_eV_above_it_on_the_structures_mesh": [["P to 1 Nb and 3 Si", 0.0], ["P to 2 Nb and 1 Si", 0.13], ["P to 2 Nb and 1 Si", 0.16], ["P to 1 Nb and 2 Si", 0.23], ["P to 1 Nb and 2 Si", 0.57]], "structure_Å": "P1 0.00 0.00 0.78; Nb(s) 1.02 0.65 -1.60; Si(s) -1.66 -0.56 -0.62; Si(s) 1.63 -1.58 -0.33; Si(s) -0.37 2.23 0.09"}, "run_times": ["a search for a fragment's poses with the learned potential PET-MAD (88 atoms): 93 s on 16 vCPUs (Intel Xeon).", "relaxations with a learned potential, and not DFT (88 atoms): 4 s on one shared H100.", "rev-vdW-DF2 relaxation of a slab, 6 runs (87 to 88 atoms): 33 to 125 s each on 16 vCPUs (AMD EPYC, Intel Xeon).", "rev-vdW-DF2 single point on a slab, with a search for lower electronic states, 3 runs (87 to 88 atoms): 16 to 206 s each on 16 vCPUs (AMD EPYC).", "r²SCAN+rVV10 single point on a slab, with a search for lower electronic states, 2 runs (87 to 88 atoms): 126 to 278 s each on 16 vCPUs (AMD EPYC, Intel Xeon).", "optB88-vdW single point on a slab, with a search for lower electronic states, 2 runs (87 to 88 atoms): 36 to 108 s each on 16 vCPUs (AMD EPYC).", "RPBE single point on a slab, with a search for lower electronic states, 2 runs (87 to 88 atoms): 31 to 43 s each on 16 vCPUs (AMD EPYC).", "rev-vdW-DF2 force constants of an adsorbate by finite differences in the DFT code (88 atoms): 97 s on 16 vCPUs (AMD EPYC)."]}